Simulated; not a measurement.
{"title": "NH₃(g) + CH₃* → NH₂* + CH₄(g), at a surface Ga atom on GaN(10-10), strained by −3.0% in its plane", "sort": "exchange with a surface group", "process": "epitaxy on GaN from the vapour, or its doping, pretreatment or contamination", "equation": "NH₃(g) + CH₃* → NH₂* + CH₄(g)", "surface": "GaN(10-10), strained by −3.0% in its plane: the unreconstructed m-plane. It is clean but for the reacting site. The site is two bonded surface atoms (Ga and N), of which the first bears CH₃ and the second H. The step takes place at the first of those two atoms. In the equation, * marks a group on the surface.", "molecules": ["ammonia"], "series": [{"series": "exchange with a surface group, as the strain changes (reaction: NH₃(g) + CH₃* → NH₂* + CH₄(g); crystal: GaN; face: (10-10); cover of the other sites: none; other atom's group: H; at a surface Ga atom)", "what_changes": "the strain", "here": "strained by −3.0% in its plane"}], "method": {"slab": "The slab has 6 atomic layers, and was built, before its strain, at the bulk's r²SCAN+rVV10 lattice constants. Its lowest two layers are held, as is the underside's ending of H. The top's reconstruction and cover were chosen, and weren't tested against others. For this record DFT relaxed all but the 48 held atoms of the slab's 117 (Ga₄₈CH₂₀N₄₈), in a periodic cell of 12.33 by 10.04 Å at 90° (1.24 nm²) that is 25 Å high.", "dft": "Plane-wave PAW DFT in our DFT code, with a cutoff of 510 eV (around which the plane waves fade out), a 2×2 mesh of k-points shifted from Γ by 0.5 and 0.5 of a step, Gaussian smearing of 0.02 eV and a dipole correction. Each gas is one molecule in a box, at the same cutoff. Structures were converged on r²SCAN+rVV10's own forces, to 0.03 eV/Å unless a doubt says otherwise, by our optimiser, in which a learned potential only chooses the next point. Each energy is then a single point with a search for lower electronic states, magnetic ones included. The values in HSE06-D3(BJ), rev-vdW-DF2, RPBE and ωB97M-V are such single points on r²SCAN+rVV10's structures, and not those methods' own minima or saddles. RPBE has no dispersion term, so can put a state that dispersion binds, as it does a large adsorbed molecule, far too high.", "search": "Paths were searched with the potential PET-MAD (PET-MAD-S 1.6, learned from r²SCAN without spin), with D3(BJ) added. From 1 choice of reacting atoms it relaxed 103 poses with the bonds half made, tried to climb from 9 of them to saddles, and drove the bonds from 10 other starts, and found 14 paths, repeats included. 2 of the lowest paths were then tried in DFT. The record gives one that runs downhill from the gas if there is one, and otherwise the lowest, preferring those without side reactions. Each saddle has a negative curvature in DFT, and was followed down on both sides. A lower path, or another reaction altogether, may exist. Any barrier between the gas and the path's start wasn't searched for in DFT.", "zero_point_terms": "They are harmonic, from the vibrations of 13 atoms at and around the reacting bonds, with all the others held. Each is for r²SCAN+rVV10's own states, and needn't suit a method whose value is between others.", "warnings": "The optimiser's points go through the program's interface for dynamics, which can warn of a trajectory's energy whenever the search jumps to an unrelated structure. A real change of electronic state at a given structure shows against its single point, and is then listed as a doubt."}, "known_errors": ["This sort of step hasn't been checked against measurements. Where 17 of our saddles' energies from the gas were set against experiments, mostly for small molecules on silicon and metals, r²SCAN+rVV10 was off by 0.38 eV on average (70% of their mean size), and too low in 16. On the same structures the error was 0.30 eV (55%) in rev-vdW-DF2, 0.28 eV (51%) in RPBE.", "In 94 random steps of this kind, a second search with two to four times the tries found a path more than 0.1 eV lower, or one with no barrier, in 6, where barriers averaged 1.0 eV. Six slower ones hadn't ended, and neither search can find a mechanism that wasn't among its routes.", "On our structures, mostly of non-metals, VASP's single points repeated 133 of r²SCAN+rVV10's barriers to 0.008 eV on average (1% of their mean size), and 159 reaction energies to 0.012 eV (1%). A finer k-mesh moved such values by under 0.01 eV on average (under 1%), and by 0.17 eV at most.", "Energies are electronic ones, extrapolated to no smearing, with no zero-point, thermal or entropy terms and no spin–orbit coupling. They hold for this slab and coverage, and the slab's size wasn't varied for this case."], "reacting_bonds": {"site_and_mechanism": "the molecule's H atom bonds to the surface group's C atom, and the rest of the molecule stays on the surface", "bonds_to_form": ["H119–C114"], "bonds_to_break": ["N118–H119", "Ga2–C114"], "pairs_that_the_search_drew_together": ["N118–Ga2"]}, "outcome": "One saddle was found on the path.", "values": [{"quantity": "barrier", "definition": "The energy of the saddle less that of the path's start.", "eV": {"r²SCAN+rVV10": 1.6, "HSE06-D3(BJ)": 1.67, "rev-vdW-DF2": 1.56, "RPBE": 1.57, "ωB97M-V": 1.75}, "agreement": "The slab's 4 methods with dispersion span 0.19 eV, or 12% of r²SCAN+rVV10's value.", "zero_point_term_to_add_eV": {"r²SCAN+rVV10": -0.14}}, {"quantity": "saddle's energy from the gas", "definition": "The energy of the saddle less that of the reactants apart. It's negative where the saddle lies below the gas's level.", "eV": {"r²SCAN+rVV10": -0.17, "HSE06-D3(BJ)": -0.09, "rev-vdW-DF2": -0.04, "RPBE": 0.53, "ωB97M-V": 0.01}, "agreement": "The slab's 4 methods with dispersion lie on both sides of zero, and span 0.18 eV, or 106% of r²SCAN+rVV10's value. RPBE, without dispersion, has the opposite sign to r²SCAN+rVV10.", "zero_point_term_to_add_eV": {"r²SCAN+rVV10": -0.02}}, {"quantity": "reverse barrier", "definition": "The energy of the saddle less that of the path's end.", "eV": {"r²SCAN+rVV10": 0.89, "HSE06-D3(BJ)": 0.9, "rev-vdW-DF2": 0.93, "RPBE": 1.08, "ωB97M-V": 1.03}, "agreement": "The slab's 4 methods with dispersion span 0.14 eV, or 16% of r²SCAN+rVV10's value.", "zero_point_term_to_add_eV": {"r²SCAN+rVV10": -0.09}}, {"quantity": "adsorption energy", "definition": "The energy of the path's start less that of the reactants apart. It's negative where the gas binds, before it reacts. Only places near the reacting sites were searched.", "eV": {"r²SCAN+rVV10": -1.77, "HSE06-D3(BJ)": -1.76, "rev-vdW-DF2": -1.59, "RPBE": -1.05, "ωB97M-V": -1.74}, "agreement": "The slab's 4 methods with dispersion agree on the sign, and span 0.18 eV, or 10% of r²SCAN+rVV10's value. RPBE, without dispersion, has the same sign as r²SCAN+rVV10.", "zero_point_term_to_add_eV": {"r²SCAN+rVV10": 0.12}}, {"quantity": "reaction energy", "definition": "The energy of the products apart less that of the reactants apart. It's negative where the step releases energy. The surface after was relaxed from this path's end, and may not be in its lowest form.", "eV": {"r²SCAN+rVV10": -0.79, "HSE06-D3(BJ)": -0.69, "rev-vdW-DF2": -0.76, "RPBE": -0.69, "ωB97M-V": -0.73}, "agreement": "The slab's 4 methods with dispersion agree on the sign, and span 0.10 eV, or 13% of r²SCAN+rVV10's value. RPBE, without dispersion, has the same sign as r²SCAN+rVV10.", "zero_point_term_to_add_eV": {"r²SCAN+rVV10": 0.04}}, {"quantity": "reaction energy before anything leaves", "definition": "The energy of the path's end less that of the reactants apart.", "eV": {"r²SCAN+rVV10": -1.06, "HSE06-D3(BJ)": -0.99, "rev-vdW-DF2": -0.96, "RPBE": -0.55, "ωB97M-V": -1.03}, "agreement": "The slab's 4 methods with dispersion agree on the sign, and span 0.10 eV, or 9% of r²SCAN+rVV10's value. RPBE, without dispersion, has the same sign as r²SCAN+rVV10.", "zero_point_term_to_add_eV": {"r²SCAN+rVV10": 0.07}}, {"quantity": "desorption energy of what leaves", "definition": "The energy of the products apart less that of the path's end. It includes the surface's relaxation afterwards, and no barrier to it was searched for.", "eV": {"r²SCAN+rVV10": 0.27, "HSE06-D3(BJ)": 0.3, "rev-vdW-DF2": 0.2, "RPBE": -0.14, "ωB97M-V": 0.3}, "agreement": "The slab's 4 methods with dispersion agree on the sign, and span 0.10 eV, or 37% of r²SCAN+rVV10's value. RPBE, without dispersion, has the opposite sign to r²SCAN+rVV10.", "zero_point_term_to_add_eV": {"r²SCAN+rVV10": -0.03}}], "rate_constants": {"about": "log₁₀ of rates in s⁻¹ over one saddle at one site, by harmonic transition-state theory. Each takes its method's energies, and r²SCAN+rVV10's quantum vibrations of the atoms that the zero-point terms cover, with those under 50 cm⁻¹ raised to that. The spread is that of the methods with dispersion. It isn't the whole error, since tunnelling, other paths, anharmonic motion and the other atoms' entropy are left out. None is given where a barrier is too low for the theory, or from a molecule that the method binds by under 3kT. They haven't been checked against measurements, and aren't rates of growth or etching.", "tables": [{"of": "From the gas over the saddle. It's for a free site and an ideal gas at 1 Torr, and holds while adsorbed molecules mostly desorb again. None is given where they would mostly fill the site.", "rates": [{"celsius": 700, "log10_per_second": {"r²SCAN+rVV10": 2.9, "HSE06-D3(BJ)": 2.5, "rev-vdW-DF2": 2.2, "RPBE": -0.7, "ωB97M-V": 2.0}, "spread_in_decades": 0.9}, {"celsius": 900, "log10_per_second": {"r²SCAN+rVV10": 2.8, "HSE06-D3(BJ)": 2.5, "rev-vdW-DF2": 2.2, "RPBE": -0.2, "ωB97M-V": 2.0}, "spread_in_decades": 0.8}, {"celsius": 1100, "log10_per_second": {"r²SCAN+rVV10": 2.8, "HSE06-D3(BJ)": 2.5, "rev-vdW-DF2": 2.3, "RPBE": 0.2, "ωB97M-V": 2.1}, "spread_in_decades": 0.7}]}, {"of": "From the path's start over the saddle. The molecule can desorb instead, so this doesn't rank gases by how readily they react.", "rates": [{"celsius": 700, "log10_per_second": {"r²SCAN+rVV10": 5.4, "HSE06-D3(BJ)": 5.0, "rev-vdW-DF2": 5.6, "RPBE": 5.5, "ωB97M-V": 4.6}, "spread_in_decades": 1.0}, {"celsius": 900, "log10_per_second": {"r²SCAN+rVV10": 6.8, "HSE06-D3(BJ)": 6.4, "rev-vdW-DF2": 6.9, "RPBE": 6.9, "ωB97M-V": 6.1}, "spread_in_decades": 0.8}, {"celsius": 1100, "log10_per_second": {"r²SCAN+rVV10": 7.7, "HSE06-D3(BJ)": 7.4, "rev-vdW-DF2": 7.9, "RPBE": 7.8, "ωB97M-V": 7.2}, "spread_in_decades": 0.7}]}, {"of": "Backwards from the path's end over the saddle. The molecule can desorb instead, so this doesn't rank gases by how readily they react.", "rates": [{"celsius": 700, "log10_per_second": {"r²SCAN+rVV10": null, "HSE06-D3(BJ)": 7.2, "rev-vdW-DF2": null, "RPBE": null, "ωB97M-V": 6.5}}]}]}, "states": {"about": "All of these are r²SCAN+rVV10's, unless a key names another method. An atom's number is its place in the cell, and a bonded neighbour is any atom within about 1.3 times the sum of the covalent radii, which at a saddle can be a mere contact. Energies count from the surface before the step, with any arriving gas far away. An imaginary wavenumber is from DFT's curvature along a direction that the optimiser's model gave, so its size is a lower limit. Stiff vibrations are the harmonic ones above 1300 cm⁻¹, of the atoms around the reacting bonds alone. A slab's gap and edges are those of the whole thin slab at its k-points, surface states and underside included, so they aren't the material's own. Those points omit Γ, so they can overstate even the slab's gap, and serve only to compare states. Where a molecule has no bound empty level, its LUMO is a state of its box. The dipole is the whole cell's, and is positive where its positive end is on top.", "in_order": [{"state": "the surface before the step", "is": "a minimum", "lengths_Å": {"Ga2–C114": 1.95}, "stiff_vibrations_per_cm": [1445, 1452, 3020, 3103, 3107, 3468], "bonded_neighbours_Å": {"Ga2": "C114 1.95, N22 1.96, N23 1.96, N6 1.96", "C114": "H115 1.09, H116 1.09, H117 1.09, Ga2 1.95"}, "bader_charges_e": {"Ga2": 1.57, "C114": -0.4}, "gap_eV": {"r²SCAN+rVV10": 2.73, "HSE06-D3(BJ)": 3.58}, "band_edges_from_the_vacuum_eV": {"r²SCAN+rVV10": {"highest_filled": -5.85, "lowest_empty": -3.12}, "HSE06-D3(BJ)": {"highest_filled": -6.3, "lowest_empty": -2.72}}, "dipole_e_Å": 0.19}, {"state": "the arriving gas", "is": "a molecule of NH₃", "lengths_Å": {"N118–H119": 1.01}, "stiff_vibrations_per_cm": [1670, 1671, 3473, 3592, 3595], "bonded_neighbours_Å": {"N118": "H119 1.01, H120 1.01, H121 1.01", "H119": "N118 1.01"}, "bader_charges_e": {"N118": -1.05, "H119": 0.35}, "homo_lumo_gap_eV": {"r²SCAN+rVV10": 6.23, "HSE06-D3(BJ)": 6.76}}, {"state": "the path's start", "is": "a minimum", "energy_eV": -1.77, "lengths_Å": {"H119–C114": 2.47, "N118–H119": 1.02, "Ga2–C114": 1.97, "N118–Ga2": 3.62}, "bonded_neighbours_Å": {"Ga2": "N23 1.94, N22 1.95, N6 1.95, C114 1.97", "C114": "H115 1.09, H117 1.09, H116 1.09, Ga2 1.97", "N118": "H120 1.01, H119 1.02, H121 1.05, Ga3 2.03", "H119": "N118 1.02"}, "bader_charges_e": {"Ga2": 1.58, "C114": -0.41, "N118": -1.21, "H119": 0.42, "sum over the atoms from the gas": 0.11}, "gap_eV": {"r²SCAN+rVV10": 2.71, "HSE06-D3(BJ)": 3.55}, "dipole_e_Å": 0.64, "other_bonds_since_the_reactants": "Ga3–N118 formed"}, {"state": "the saddle", "is": "a saddle", "energy_eV": -0.17, "lengths_Å": {"H119–C114": 1.25, "N118–H119": 1.6, "Ga2–C114": 2.23, "N118–Ga2": 3.24}, "angles_deg": {"N118–H119–C114": 162, "Ga2–C114–H119": 69}, "imaginary_wavenumber_per_cm": 641, "bonded_neighbours_Å": {"Ga2": "N23 1.87, N22 1.90, N6 1.91, C114 2.23", "C114": "H116 1.09, H115 1.09, H117 1.10, H119 1.25, Ga2 2.23", "N118": "H120 1.01, H121 1.02, Ga3 1.90", "H119": "C114 1.25"}, "bader_charges_e": {"Ga2": 1.68, "C114": -0.4, "N118": -1.28, "H119": 0.32}, "gap_eV": {"r²SCAN+rVV10": 2.58, "HSE06-D3(BJ)": 3.4}, "dipole_e_Å": 0.57, "other_bonds_since_the_reactants": "Ga3–N118 formed"}, {"state": "the path's end", "is": "a minimum", "energy_eV": -1.06, "lengths_Å": {"H119–C114": 1.09, "N118–H119": 3.03, "Ga2–C114": 3.67, "N118–Ga2": 2.02}, "bonded_neighbours_Å": {"Ga2": "N23 1.90, N6 1.93, N22 1.93, N118 2.02", "C114": "H115 1.09, H119 1.09, H116 1.09, H117 1.09", "N118": "H120 1.02, H121 1.02, Ga2 2.02, Ga3 2.10", "H119": "C114 1.09"}, "bader_charges_e": {"Ga2": 1.7, "C114": -0.06, "N118": -1.28, "H119": 0.0}, "gap_eV": {"r²SCAN+rVV10": 2.66, "HSE06-D3(BJ)": 3.49}, "dipole_e_Å": 0.63, "other_bonds_since_the_reactants": "Ga3–N118 formed"}, {"state": "the surface after the step", "is": "a minimum", "lengths_Å": {"N118–Ga2": 2.01}, "stiff_vibrations_per_cm": [1557, 3442, 3478, 3548], "bonded_neighbours_Å": {"Ga2": "N23 1.90, N6 1.93, N22 1.94, N118 2.01", "N118": "H120 1.02, H121 1.02, Ga2 2.01, Ga3 2.10"}, "bader_charges_e": {"Ga2": 1.7, "N118": -1.28}, "gap_eV": {"r²SCAN+rVV10": 2.64, "HSE06-D3(BJ)": 3.46}, "band_edges_from_the_vacuum_eV": {"r²SCAN+rVV10": {"highest_filled": -5.34, "lowest_empty": -2.7}, "HSE06-D3(BJ)": {"highest_filled": -5.78, "lowest_empty": -2.31}}, "dipole_e_Å": 0.52, "other_bonds_since_the_reactants": "Ga3–N118 formed"}, {"state": "the leaving gas", "is": "a molecule of CH₄", "lengths_Å": {"H119–C114": 1.09}, "bonded_neighbours_Å": {"C114": "H116 1.09, H117 1.09, H115 1.09, H119 1.09", "H119": "C114 1.09"}, "bader_charges_e": {"C114": 0.02, "H119": -0.01}, "homo_lumo_gap_eV": {"r²SCAN+rVV10": 9.74, "HSE06-D3(BJ)": 10.18}}]}, "structures": {"about": "Positions in Å of the reacting groups and the atoms that hold them, with the vacuum along +z. The slab is periodic in its plane, so two bonded atoms may be printed a cell apart. The minima and saddles are r²SCAN+rVV10's.", "the path's start": "Ga2 4.62 2.43 14.18; Ga3 7.69 2.59 14.02; N6 4.62 4.38 14.00; N22 3.12 1.89 13.07; N23 6.15 1.90 13.10; C114 4.50 1.97 16.09; H115 4.86 0.96 16.28; H116 5.02 2.70 16.72; H117 3.45 1.98 16.39; N118 7.76 1.58 15.78; H119 6.95 1.73 16.36; H120 8.59 1.76 16.33; H121 7.76 0.58 15.44", "the saddle": "Ga2 4.66 2.43 14.00; Ga3 7.69 2.58 14.12; N6 4.63 4.35 14.03; N22 3.10 1.88 13.07; N23 6.18 1.89 13.06; C114 4.48 1.87 16.15; H115 4.65 0.96 16.73; H116 4.35 2.73 16.80; H117 3.52 1.64 15.68; N118 7.27 1.82 15.81; H119 5.67 1.89 15.79; H120 7.67 2.31 16.61; H121 7.53 0.84 15.85", "the path's end": "Ga2 4.77 2.43 14.04; Ga3 7.56 2.56 14.05; N6 4.63 4.35 14.02; N22 3.14 1.89 13.15; N23 6.17 1.87 12.89; C114 2.25 1.74 16.61; H115 1.90 1.53 17.63; H116 2.02 2.78 16.39; H117 1.75 1.04 15.94; N118 6.12 2.08 15.50; H119 3.32 1.56 16.55; H120 6.12 2.63 16.35; H121 6.14 1.09 15.77"}, "run_times": ["relaxations with the learned potential PET-MAD and D3(BJ) (117 atoms): 34 s on 8 vCPUs (AMD EPYC).", "search for the step's paths with the learned potential PET-MAD and D3(BJ) (121 atoms): 2,256 s on 16 vCPUs (AMD EPYC).", "r²SCAN+rVV10 relaxation in our DFT code, with the learned potential PET-MAD choosing the steps, 4 runs (116 to 121 atoms): 76 to 116 s each on 16 vCPUs (AMD EPYC, Intel Xeon, Intel Xeon 6975P-C).", "r²SCAN+rVV10 single point in our DFT code, with a search for lower electronic states, 7 runs (116 to 121 atoms): 132 to 283 s each on 16 vCPUs (AMD EPYC, Intel Xeon).", "r²SCAN+rVV10 relaxation of a molecule in our DFT code, with the learned potential PET-MAD choosing the steps, 2 runs (4 to 5 atoms): 12 to 14 s each on 8 vCPUs (AMD EPYC).", "r²SCAN+rVV10 single point of a molecule in our DFT code, with a search for lower electronic states, 2 runs (4 to 5 atoms): 13 to 14 s each on 8 vCPUs (AMD EPYC).", "r²SCAN+rVV10 search for saddles and their ends in our DFT code, with the learned potential PET-MAD choosing the steps (121 atoms): 1,990 s on 16 vCPUs (Intel Xeon).", "rev-vdW-DF2 single point of a molecule in our DFT code, with a search for lower electronic states, 2 runs (4 to 5 atoms): 10 to 11 s each on 8 vCPUs (AMD EPYC).", "RPBE single point of a molecule in our DFT code, with a search for lower electronic states, 2 runs (4 to 5 atoms): 6 to 22 s each on 8 vCPUs (AMD EPYC, Intel Xeon).", "HSE06-D3(BJ) single point of a molecule in our DFT code, with a search for lower electronic states, 2 runs (4 to 5 atoms): 11 to 13 s each on 8 vCPUs (AMD EPYC).", "ωB97M-V single point of a molecule in our DFT code, with a search for lower electronic states, 2 runs (4 to 5 atoms): 32 s each on 8 vCPUs (AMD EPYC).", "rev-vdW-DF2 single point in our DFT code, with a search for lower electronic states (117 atoms): 129 s on 16 vCPUs (Intel Xeon).", "RPBE single point in our DFT code, with a search for lower electronic states (117 atoms): 65 s on 16 vCPUs (AMD EPYC).", "HSE06-D3(BJ) single point in our DFT code, with a search for lower electronic states (117 atoms): 755 s on 16 vCPUs (AMD EPYC).", "ωB97M-V single point in our DFT code, with a search for lower electronic states (117 atoms): 3,236 s on 16 vCPUs (Intel Xeon).", "rev-vdW-DF2 single points on 4 structures in our DFT code, with a search for lower electronic states (121 atoms): 689 s on 16 vCPUs (Intel Xeon).", "RPBE single points on 4 structures in our DFT code, with a search for lower electronic states (121 atoms): 462 s on 16 vCPUs (AMD EPYC).", "HSE06-D3(BJ) single points on 4 structures in our DFT code, with a search for lower electronic states (121 atoms): 2,761 s on 16 vCPUs (AMD EPYC).", "ωB97M-V single points on 4 structures in our DFT code, with a search for lower electronic states (121 atoms): 19,335 s on 16 vCPUs (Intel Xeon).", "r²SCAN+rVV10 force constants by finite differences in our DFT code, 5 runs (116 to 121 atoms): 776 to 3,682 s each on 16 vCPUs (AMD EPYC, Intel Xeon).", "r²SCAN+rVV10 force constants by finite differences in our DFT code, 2 runs (4 to 5 atoms): 40 to 61 s each on 8 vCPUs (AMD EPYC)."]}